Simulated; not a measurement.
{"title": "Oxidant's insertion, on α-cristobalite SiO₂(101) with 4.9 single silanols per nm²: first SiMe₂(OMe)₂ binds at O–H and loses OMe as MeOH; and in this step O₃ enters the grafted atom's bond to Me", "sort": "oxidant's insertion", "process": "Steps of this sort occur in a co-reactant's half-cycle of atomic layer deposition. These molecules and this surface are one of many combinations that were calculated for comparison, and need not be a working process.", "equation": "O–SiMe₂(OMe)* + O₃ → O–SiMe(OMe)(OOOMe)*", "notation": "A star marks what is bound to the surface. The atoms before a grafted atom count the surface's hydrogens that its ligands have taken, and it may be bonded to more. Me is methyl and OMe is methoxo.", "surface": "α-cristobalite SiO₂(101) with 4.9 single silanols per nm², carrying the product of O–H* + SiMe₂(OMe)₂ → O–SiMe₂(OMe)* + MeOH. Its Si atom is bonded to one O of the face's own", "molecules": ["SiMe₂(OMe)₂, dimethoxydimethylsilane", "O₃, ozone"], "series": [{"series": "on α-cristobalite SiO₂(101) with 4.9 single silanols per nm²: first a precursor of Si binds at O–H and loses OMe as MeOH; and in this step O₃ enters the grafted atom's bond to Me", "what_changes": "the rest of the precursor", "here": "SiMe₂(OMe)₂"}], "method": {"slab": "The slab was cut from the bulk crystal, with two sheets of tetrahedra. Its lowest layers are held at the bulk's places, and their cut bonds are capped with H. Its top was annealed with the learned potential PET-MAD-S 1.6, and r²SCAN+rVV10 then chose among several forms. The cell has r²SCAN+rVV10's own lattice constants. For this record DFT relaxed all but the 40 held atoms of the slab's 125 (Si₃₃C₃H₂₄O₆₅), in a periodic cell of 12.86 by 12.86 Å at 99° (1.63 nm²) that is 27.5 Å high.", "dft": "Plane-wave PAW DFT in our DFT code, with a cutoff of 540 eV (around which the plane waves fade out), the Γ point alone, Gaussian smearing of 0.01 eV and a dipole correction. Each gas is one molecule in a box, at the same cutoff. Structures were converged on r²SCAN+rVV10's own forces, to 0.03 eV/Å unless a doubt says otherwise, by our optimiser, in which a learned potential only chooses the next point. Each energy is then a single point with a search for lower electronic states, magnetic ones included. The values in HSE06-D3(BJ), rev-vdW-DF2, RPBE and ωB97M-V are such single points on r²SCAN+rVV10's structures, and not those methods' own minima or saddles. RPBE has no dispersion term, so can put a state that dispersion binds, as it does a large adsorbed molecule, far too high.", "search": "Paths were searched with the potential PET-MAD (PET-MAD-S 1.6, learned from r²SCAN without spin), with D3(BJ) added. From 2 choices of reacting atoms it relaxed 200 poses with the bonds half made, tried to climb from 17 of them to saddles, and drove the bonds from 20 other starts, and found 9 paths, repeats included. A second learned potential made 127 further searches for saddles and relaxed 200 poses of the adsorbed gas. The path that is given began as the second potential's proposal. 5 of the lowest paths were then tried in DFT. The record gives one that runs downhill from the gas if there is one, and otherwise the lowest, preferring those without side reactions. Each saddle has a negative curvature in DFT, and was followed down on both sides. A lower path, or another reaction altogether, may exist. Any barrier between the gas and the path's start wasn't searched for in DFT.", "clusters": "A value “on a cluster” is the slab's in ωB97M-V, plus the named method's less ωB97M-V's on C2H8O5Si, which is cut from each structure around the reacting atoms, with H on its 2 cut bonds. A gas is its own cluster. Those runs are our DFT code's, all-electron and scalar-relativistic, with the functionals in x2c-TZVPPall with added diffuse functions, and with no counterpoise correction. CCSD(T) is on restricted Hartree–Fock orbitals, with a frozen core and frozen natural orbitals, in x2c-TZVPPall, and MP2 adds the step to x2c-QZVPPall with diffuse functions, without extrapolating. Whatever the cluster leaves out, such as most of a molecule's binding by dispersion, stays the hybrid's.", "zero_point_terms": "They are harmonic, from the vibrations of 14 atoms at and around the reacting bonds, with all the others held. Each is for r²SCAN+rVV10's own states, and needn't suit a method whose value is between others."}, "known_errors": ["This sort of step hasn't been checked against measurements. Where 17 of our saddles' energies from the gas were set against experiments, mostly for small molecules on silicon and metals, r²SCAN+rVV10 was off by 0.38 eV on average (70% of their mean size), and too low in 16. On the same structures the error was 0.30 eV (55%) in rev-vdW-DF2, 0.28 eV (51%) in RPBE.", "In 97 random steps of this kind, searched with one potential, a second search with twice the tries found a path more than 0.1 eV lower, or one with no barrier, in 16, where barriers averaged 0.9 eV. Three slower ones hadn't ended, and neither search can find a mechanism that wasn't among its routes.", "On our structures, mostly of non-metals, VASP's single points repeated 133 of r²SCAN+rVV10's barriers to 0.008 eV on average (1% of their mean size), and 159 reaction energies to 0.012 eV (1%). A finer k-mesh moved such values by under 0.01 eV on average (under 1%), and by 0.17 eV at most.", "Energies are electronic ones, extrapolated to no smearing, with no zero-point, thermal or entropy terms and no spin–orbit coupling. They hold for this slab and coverage, and the slab's size wasn't varied for this case."], "doubts": ["Ozone is partly a diradical, which one determinant describes poorly, so its barriers are less sure than the others'.", "Some of these results are doubtful; see the notes after them."], "reacting_bonds": {"site_and_mechanism": "with an end oxygen going to each atom", "bonds_to_form": ["Si112–O126", "C117–O128"], "bonds_to_break": ["Si112–C117"]}, "outcome": "One saddle was found on the path.", "values": [{"quantity": "barrier", "definition": "The energy of the saddle less that of the adsorbed complex. The path itself starts 0.12 eV above the latter, and no barrier between those two was calculated.", "eV": {"r²SCAN+rVV10": 0.98, "CCSD(T) on a cluster": null, "HSE06-D3(BJ)": 1.28, "rev-vdW-DF2": 1.02, "RPBE": 1.14, "ωB97M-V": 1.39}, "agreement": "The slab's 4 methods with dispersion span 0.41 eV, or 42% of r²SCAN+rVV10's value.", "zero_point_term_to_add_eV": {"r²SCAN+rVV10": -0.02}}, {"quantity": "saddle's energy from the gas", "definition": "The energy of the saddle less that of the reactants apart. It's negative where the saddle lies below the gas's level.", "eV": {"r²SCAN+rVV10": 0.65, "CCSD(T) on a cluster": null, "HSE06-D3(BJ)": 1.05, "rev-vdW-DF2": 0.75, "RPBE": 1.23, "ωB97M-V": 1.12}, "agreement": "The slab's 4 methods with dispersion agree on the sign, and span 0.47 eV, or 72% of r²SCAN+rVV10's value. RPBE, without dispersion, has the same sign as r²SCAN+rVV10.", "zero_point_term_to_add_eV": {"r²SCAN+rVV10": 0.01}}, {"quantity": "reverse barrier", "definition": "The energy of the saddle less that of the path's end.", "eV": {"r²SCAN+rVV10": 3.71, "CCSD(T) on a cluster": null, "HSE06-D3(BJ)": 4.04, "rev-vdW-DF2": 3.48, "RPBE": 3.34, "ωB97M-V": 4.4}, "agreement": "The slab's 4 methods with dispersion span 0.92 eV, or 25% of r²SCAN+rVV10's value.", "zero_point_term_to_add_eV": {"r²SCAN+rVV10": -0.15}}, {"quantity": "largest rise", "definition": "Each method's own largest rise from one state to a later one, between the reactants and the products, among the states that it calculated. In r²SCAN+rVV10 it's from the adsorbed complex to the saddle.", "eV": {"r²SCAN+rVV10": 0.98, "CCSD(T) on a cluster": null, "HSE06-D3(BJ)": 1.28, "rev-vdW-DF2": 1.02, "RPBE": 1.23, "ωB97M-V": 1.39}, "agreement": "The slab's 4 methods with dispersion span 0.41 eV, or 42% of r²SCAN+rVV10's value.", "zero_point_term_to_add_eV": {"r²SCAN+rVV10": -0.02}}, {"quantity": "adsorption energy", "definition": "The energy of the adsorbed complex less that of the reactants apart. It's negative where the gas binds, before it reacts. Only places near the reacting sites were searched.", "eV": {"r²SCAN+rVV10": -0.34, "CCSD(T) on a cluster": null, "HSE06-D3(BJ)": -0.23, "rev-vdW-DF2": -0.27, "RPBE": 0.09, "ωB97M-V": -0.27}, "agreement": "The slab's 4 methods with dispersion agree on the sign, and span 0.11 eV, or 32% of r²SCAN+rVV10's value. RPBE, without dispersion, has the opposite sign to r²SCAN+rVV10.", "zero_point_term_to_add_eV": {"r²SCAN+rVV10": 0.03}}, {"quantity": "reaction energy", "definition": "The energy of the path's end less that of the reactants apart. It's negative where the step releases energy. The product is the minimum in which this path ends, and may not be the lowest.", "eV": {"r²SCAN+rVV10": -3.06, "CCSD(T) on a cluster": null, "HSE06-D3(BJ)": -2.99, "rev-vdW-DF2": -2.73, "RPBE": -2.11, "ωB97M-V": -3.29}, "agreement": "The slab's 4 methods with dispersion agree on the sign, and span 0.56 eV, or 18% of r²SCAN+rVV10's value. RPBE, without dispersion, has the same sign as r²SCAN+rVV10.", "zero_point_term_to_add_eV": {"r²SCAN+rVV10": 0.16}}], "rate_constants": {"about": "log₁₀ of rates in s⁻¹ over one saddle at one site, by harmonic transition-state theory. Each takes its method's energies, and r²SCAN+rVV10's quantum vibrations of the atoms that the zero-point terms cover, with those under 50 cm⁻¹ raised to that. The spread is that of the methods with dispersion. It isn't the whole error, since tunnelling, other paths, anharmonic motion and the other atoms' entropy are left out. None is given where a barrier is too low for the theory, or from a molecule that the method binds by under 3kT. They haven't been checked against measurements, and aren't rates of growth or etching.", "tables": [{"of": "From the gas over the saddle. It's for a free site and an ideal gas at 1 Torr, and holds while adsorbed molecules mostly desorb again. None is given where they would mostly fill the site.", "rates": [{"celsius": 100, "log10_per_second": {"r²SCAN+rVV10": -7.5, "HSE06-D3(BJ)": -13.0, "rev-vdW-DF2": -8.8, "RPBE": -15.3, "ωB97M-V": -13.8}, "spread_in_decades": 6.3}, {"celsius": 200, "log10_per_second": {"r²SCAN+rVV10": -5.5, "HSE06-D3(BJ)": -9.8, "rev-vdW-DF2": -6.5, "RPBE": -11.7, "ωB97M-V": -10.5}, "spread_in_decades": 5.0}, {"celsius": 300, "log10_per_second": {"r²SCAN+rVV10": -4.1, "HSE06-D3(BJ)": -7.7, "rev-vdW-DF2": -5.0, "RPBE": -9.2, "ωB97M-V": -8.3}, "spread_in_decades": 4.2}, {"celsius": 400, "log10_per_second": {"r²SCAN+rVV10": -3.1, "HSE06-D3(BJ)": -6.2, "rev-vdW-DF2": -3.9, "RPBE": -7.5, "ωB97M-V": -6.7}, "spread_in_decades": 3.6}]}, {"of": "From the adsorbed complex over the saddle. The molecule can desorb instead, so this doesn't rank gases by how readily they react.", "rates": [{"celsius": 100, "log10_per_second": {"r²SCAN+rVV10": -1.1, "HSE06-D3(BJ)": -5.2, "rev-vdW-DF2": -1.6, "RPBE": null, "ωB97M-V": -6.6}, "spread_in_decades": 5.5}, {"celsius": 200, "log10_per_second": {"r²SCAN+rVV10": 1.6, "HSE06-D3(BJ)": -1.6, "rev-vdW-DF2": 1.3, "RPBE": null, "ωB97M-V": -2.7}, "spread_in_decades": 4.3}, {"celsius": 300, "log10_per_second": {"r²SCAN+rVV10": 3.4, "HSE06-D3(BJ)": 0.8, "rev-vdW-DF2": 3.1, "RPBE": null, "ωB97M-V": -0.2}, "spread_in_decades": 3.6}, {"celsius": 400, "log10_per_second": {"r²SCAN+rVV10": 4.7, "HSE06-D3(BJ)": 2.5, "rev-vdW-DF2": 4.4, "RPBE": null, "ωB97M-V": 1.6}, "spread_in_decades": 3.1}]}, {"of": "Backwards from the path's end over the saddle.", "rates": [{"celsius": 100, "log10_per_second": {"r²SCAN+rVV10": -35.0, "HSE06-D3(BJ)": -39.5, "rev-vdW-DF2": -32.0, "RPBE": -30.0, "ωB97M-V": -44.4}, "spread_in_decades": 12.4}, {"celsius": 200, "log10_per_second": {"r²SCAN+rVV10": -24.6, "HSE06-D3(BJ)": -28.3, "rev-vdW-DF2": -22.3, "RPBE": -20.8, "ωB97M-V": -32.1}, "spread_in_decades": 9.8}, {"celsius": 300, "log10_per_second": {"r²SCAN+rVV10": -17.9, "HSE06-D3(BJ)": -20.9, "rev-vdW-DF2": -16.0, "RPBE": -14.7, "ωB97M-V": -24.0}, "spread_in_decades": 8.0}, {"celsius": 400, "log10_per_second": {"r²SCAN+rVV10": -13.2, "HSE06-D3(BJ)": -15.7, "rev-vdW-DF2": -11.5, "RPBE": -10.4, "ωB97M-V": -18.4}, "spread_in_decades": 6.9}]}]}, "notes": ["A separate search over sites and conformers found no product of this equation alone that lies more than 0.05 eV below this path's.", "CCSD(T) on a cluster gave no energy for the arriving gas, the saddle and the adsorbed complex. A closed shell or a doublet on the cluster can't stand for the slab's spin."], "states": {"about": "All of these are r²SCAN+rVV10's, unless a key names another method. An atom's number is its place in the cell, and a bonded neighbour is any atom within about 1.3 times the sum of the covalent radii, which at a saddle can be a mere contact. Energies count from the surface before the step, with any arriving gas far away. An imaginary wavenumber is from DFT's curvature along a direction that the optimiser's model gave, so its size is a lower limit. Atoms' moments are Hirshfeld's. A slab's gap and edges are those of the whole thin slab at its k-points, surface states and underside included, so they aren't the material's own. Where a molecule has no bound empty level, its LUMO is a state of its box. The dipole is the whole cell's, and is positive where its positive end is on top.", "in_order": [{"state": "the surface before the step", "is": "a minimum", "lengths_Å": {"Si112–C117": 1.85}, "bonded_neighbours_Å": {"Si112": "O105 1.64, O122 1.66, C117 1.85, C113 1.85", "C117": "H118 1.09, H120 1.09, H119 1.09, Si112 1.85"}, "bader_charges_e": {"Si112": 3.15, "C117": -0.78}, "gap_eV": {"r²SCAN+rVV10": 6.19, "HSE06-D3(BJ)": 7.11}, "band_edges_from_the_vacuum_eV": {"r²SCAN+rVV10": {"highest_filled": -7.33, "lowest_empty": -1.14}, "HSE06-D3(BJ)": {"highest_filled": -8.09, "lowest_empty": -0.98}}, "dipole_e_Å": 0.32}, {"state": "the arriving gas", "is": "a molecule of O₃", "bonded_neighbours_Å": {"O126": "O127 1.27", "O128": "O127 1.27"}, "bader_charges_e": {"O126": -0.1, "O128": -0.1}, "moments_muB": {"molecule": 0.0, "O126": 0.34, "O128": -0.34}, "homo_lumo_gap_eV": {"r²SCAN+rVV10": 2.37, "HSE06-D3(BJ)": 4.42}}, {"state": "the adsorbed complex", "is": "a minimum off the path, the lowest that was found with the gas whole, which may lie at another site", "energy_eV": -0.34, "lengths_Å": {"O128–H104": 1.98, "O126–O98": 2.81}, "bonded_neighbours_Å": {"O98": "H102 0.99, Si74 1.62", "H104": "O100 0.97", "O126": "O127 1.25", "O128": "O127 1.28"}, "bader_charges_e": {"O98": -1.5, "H104": 0.63, "O126": -0.08, "O128": -0.16, "sum over the atoms from the gas": -0.02}, "moments_muB": {"cell": 0.0, "O126": 0.28, "O128": -0.27}, "gap_eV": {"r²SCAN+rVV10": 1.29, "HSE06-D3(BJ)": 2.95}, "dipole_e_Å": 0.38}, {"state": "the path's start", "is": "a minimum", "energy_eV": -0.22, "lengths_Å": {"Si112–O126": 3.73, "C117–O128": 4.02, "Si112–C117": 1.85}}, {"state": "the saddle", "is": "a saddle", "energy_eV": 0.65, "lengths_Å": {"Si112–O126": 1.95, "C117–O128": 3.04, "Si112–C117": 2.07}, "angles_deg": {"C117–Si112–O126": 75, "Si112–C117–O128": 71}, "imaginary_wavenumber_per_cm": 217, "bonded_neighbours_Å": {"Si112": "O105 1.66, O122 1.66, O126 1.95, C113 1.85, C117 2.07", "C117": "H118 1.08, H120 1.09, H119 1.09, Si112 2.07", "O126": "O127 1.40, Si112 1.95", "O128": "O127 1.26"}, "bader_charges_e": {"Si112": 3.11, "C117": -0.47, "O126": -0.49, "O128": -0.13, "sum over the atoms from the gas": -0.48}, "moments_muB": {"cell": 0.0, "O128": -0.46, "C117": 0.27, "O126": 0.25, "O127": -0.24}, "gap_eV": {"r²SCAN+rVV10": 1.45, "HSE06-D3(BJ)": 2.49}, "dipole_e_Å": 0.37}, {"state": "the path's end", "is": "a minimum", "energy_eV": -3.06, "lengths_Å": {"Si112–O126": 1.68, "C117–O128": 1.43, "Si112–C117": 4.02}, "bonded_neighbours_Å": {"Si112": "O105 1.60, O122 1.64, O126 1.68, C113 1.84", "C117": "H119 1.09, H120 1.09, H118 1.09, O128 1.43", "O126": "O127 1.45, Si112 1.68", "O128": "O127 1.43, C117 1.43"}, "bader_charges_e": {"Si112": 3.23, "C117": 0.48, "O126": -0.84, "O128": -0.57, "sum over the atoms from the gas": -1.47}, "gap_eV": {"r²SCAN+rVV10": 5.12, "HSE06-D3(BJ)": 6.91}, "dipole_e_Å": 0.39}]}, "structures": {"about": "Positions in Å of the reacting groups and the atoms that hold them, with the vacuum along +z. The slab is periodic in its plane, so two bonded atoms may be printed a cell apart. The minima and saddles are r²SCAN+rVV10's.", "the path's start": "O105 4.91 11.56 14.19; Si112 4.30 11.59 15.71; C113 5.46 10.67 16.81; C117 3.97 13.34 16.19; H118 3.62 13.42 17.23; H119 3.21 13.80 15.55; H120 4.88 13.94 16.10; O122 2.82 10.83 15.69; O126 1.36 11.69 18.00; O127 0.86 12.57 17.23; O128 0.12 12.16 16.29", "the saddle": "O105 4.90 11.61 14.19; Si112 4.42 11.54 15.77; C113 5.82 10.66 16.61; C117 4.57 13.60 15.87; H118 4.42 14.11 16.81; H119 3.86 13.92 15.11; H120 5.60 13.66 15.53; O122 3.08 10.60 15.48; O126 3.73 12.01 17.54; O127 2.52 12.69 17.74; O128 1.77 12.76 16.73", "the path's end": "O105 4.92 11.58 14.17; Si112 4.63 11.21 15.70; C113 5.90 10.12 16.45; C117 4.49 15.22 15.49; H118 4.09 15.89 16.26; H119 4.53 15.72 14.53; H120 5.48 14.86 15.76; O122 3.11 10.59 15.70; O126 4.67 12.57 16.69; O127 3.48 13.39 16.50; O128 3.61 14.12 15.28"}, "notes_on_the_results": {"doubts": ["Another proposed path, which might be lower, came to nothing in DFT. It reacted in another way first."]}, "run_times": ["search for the lowest product with the learned potential PET-MAD and D3(BJ), 2 runs (128 to 131 atoms): 741 to 834 s each on 16 vCPUs (AMD EPYC).", "first guesses at the step's saddles with the learned potential PET-MAD and D3(BJ), 2 runs (128 to 131 atoms): 444 to 545 s each on 16 vCPUs (AMD EPYC).", "relaxations with a learned potential, and not DFT, 3 runs (125 to 128 atoms): 28 to 67 s each on one shared H100.", "checks of the proposed structures with the learned potential PET-MAD and D3(BJ), 3 runs (128 to 131 atoms): 33 to 611 s each on 8 vCPUs (AMD EPYC, Intel Xeon).", "r²SCAN+rVV10 relaxation in our DFT code, with the learned potential PET-MAD choosing the steps, 15 runs (112 to 128 atoms): 32 to 1,036 s each on 16 vCPUs (AMD EPYC, Intel Xeon).", "r²SCAN+rVV10 single point in our DFT code, with a search for lower electronic states, 18 runs (112 to 128 atoms): 43 to 523 s each on 16 vCPUs (AMD EPYC, AMD EPYC 9755, Intel Xeon, Intel Xeon 6975P-C).", "r²SCAN+rVV10 relaxation of a molecule in our DFT code, with the learned potential PET-MAD choosing the steps, 3 runs (3 to 19 atoms): 18 to 55 s each on 8 vCPUs (AMD EPYC).", "r²SCAN+rVV10 single point of a molecule in our DFT code, with a search for lower electronic states, 3 runs (3 to 19 atoms): 31 to 59 s each on 8 vCPUs (AMD EPYC, AMD EPYC 9755).", "search for the step's paths with the learned potential PET-MAD and D3(BJ) (128 atoms): 6,090 s on 16 vCPUs (Intel Xeon).", "searches for saddles and their ends with a learned potential, and not DFT, 3 runs (128 atoms): 13 to 624 s each on one shared H100.", "turning groups about their bonds, with no energies: 4 s on 4 vCPUs (Intel Xeon).", "r²SCAN+rVV10 search for saddles and their ends in our DFT code, with the learned potential PET-MAD choosing the steps (128 atoms): 6,650 s on 16 vCPUs (AMD EPYC).", "rev-vdW-DF2 single point of a molecule in our DFT code, with a search for lower electronic states (3 atoms): 19 s on 8 vCPUs (AMD EPYC).", "RPBE single point of a molecule in our DFT code, with a search for lower electronic states (3 atoms): 10 s on 8 vCPUs (AMD EPYC).", "HSE06-D3(BJ) single point of a molecule in our DFT code, with a search for lower electronic states (3 atoms): 12 s on 8 vCPUs (AMD EPYC).", "ωB97M-V single point of a molecule in our DFT code, with a search for lower electronic states (3 atoms): 31 s on 8 vCPUs (AMD EPYC).", "rev-vdW-DF2 single point in our DFT code, with a search for lower electronic states (125 atoms): 101 s on 16 vCPUs (Intel Xeon).", "RPBE single point in our DFT code, with a search for lower electronic states (125 atoms): 87 s on 16 vCPUs (Intel Xeon).", "HSE06-D3(BJ) single point in our DFT code, with a search for lower electronic states (125 atoms): 15 s on one H100.", "ωB97M-V single point in our DFT code, with a search for lower electronic states (125 atoms): 28 s on one H100.", "rev-vdW-DF2 single points on 3 structures in our DFT code, with a search for lower electronic states (128 atoms): 381 s on 16 vCPUs (AMD EPYC).", "RPBE single points on 3 structures in our DFT code, with a search for lower electronic states (128 atoms): 412 s on 16 vCPUs (Intel Xeon).", "HSE06-D3(BJ) single points on 3 structures in our DFT code, with a search for lower electronic states (128 atoms): 46 s on one H100.", "ωB97M-V single points on 3 structures in our DFT code, with a search for lower electronic states (128 atoms): 106 s on one H100.", "r²SCAN+rVV10 force constants by finite differences in our DFT code, 4 runs (125 to 128 atoms): 595 to 7,717 s each on 16 vCPUs (AMD EPYC, Intel Xeon).", "r²SCAN+rVV10 force constants by finite differences in our DFT code (3 atoms): 103 s on 8 vCPUs (AMD EPYC).", "single points of a molecule or a capped cluster in HSE06-D3(BJ), ωB97M-V, r²SCAN+rVV10, in a triple-zeta basis, in our DFT code, 2 runs (13 to 16 atoms): 8 to 13 s each on 8 vCPUs (AMD EPYC, Intel Xeon).", "CCSD(T) of a molecule or a capped cluster in a triple-zeta basis, with MP2 in a quadruple-zeta one, in our DFT code (13 atoms): 48 s on 8 vCPUs (AMD EPYC).", "CCSD(T) of a molecule or a capped cluster in a triple-zeta basis, with MP2 in a quadruple-zeta one, in our DFT code (16 atoms): 55 s on 16 vCPUs (AMD EPYC 9755)."]}